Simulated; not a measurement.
{"fragment": "CCHCHCHC", "formula": "C5H3", "face": "tetragonal MoSi₂(110)", "about": "Part of a network of reactions for the thermal atomic layer deposition of MoSi2 on itself. The slab was cut from the crystal at rev-vdW-DF2's lattice (a = 3.215, c = 7.867 Å), and is 6.8 Å thick, with its lowest 50% of atoms held and Mo and Si outermost. In rev-vdW-DF2 its surface energy is 8% above that of the lowest face that was tried, (112), at chemical potentials midway between those of the film's equilibria with its two neighbouring solids. In rev-vdW-DF2's tests of this slab with Cl, CO and an adatom, a finer k-mesh than the energies' moved an energy of adsorption by up to 0.005 eV (0.2%), a wider cell (where the site was the same) by 0.007 eV (0.3%), and more held layers by 0.04 eV (2.1%), where the percentages are of those energies' mean size. The film is taken to be this form of the crystal, though it may grow in another, or be amorphous.", "method": "Plane-wave PAW DFT. rev-vdW-DF2 made the structures and vibrations, from starts that learned potentials proposed, and r²SCAN+rVV10, optB88-vdW and RPBE are single points on those structures. optB88-vdW is close kin to rev-vdW-DF2, so their agreement shows little, and RPBE has no dispersion, so it binds large fragments too weakly. A star marks what is adsorbed. Each fragment is alone in its cell on a clean face, where a film that grows is crowded and rough. Energies are electronic, with no zero-point energy unless they say so. The slab is Mo28Si56, with its lowest 42 atoms held, in a cell of 1.25 nm² by 25 Å, with a dipole correction. Its k-mesh is 2×2 shifted for structures and 3×3 for energies, which are extrapolated from a Gaussian smearing of 0.2 eV. Each energy had a search for lower electronic states. rev-vdW-DF2's also tested for a magnet, and the other methods have spin only where it found one. Free molecules and solids were relaxed in rev-vdW-DF2 too, in cells and meshes of their own, and each method has one cutoff for them and the slab. Atoms count as bonded within 1.22 times the sum of their covalent radii plus 0.1 Å, and hollows of different stacking aren't told apart. Wavenumbers are with the slab held still, so by the reduced mass the stretch of a bond to one of its atoms is too low, by up to about half where that atom is much the lighter.", "search": "The learned potential PET-MAD relaxed 112 starts, which were made by docking it at random sites. It then tried 96 changes to the lowest. Another learned potential relaxed 144 more starts. DFT relaxed 5 of the proposed structures.", "known_errors": ["Against 9 binding energies of H, O and small molecules on Ru, Rh and Ir, derived from measurements, the mean absolute error was 0.33 eV (29% of the mean size) in rev-vdW-DF2, 0.49 (43%) in r²SCAN+rVV10, 0.33 (29%) in optB88-vdW and 0.29 (25%) in RPBE. In rev-vdW-DF2, all of them were too strong. RPBE's error is mostly that of NH₃ and two alkanes, which it binds too weakly or not at all. In rev-vdW-DF2, 7 differences between them of over 0.2 eV (0.61 on average) were 25% off, and 100% had the right sign. So rev-vdW-DF2 missed our pass mark (0.2 eV and 25%, with differences under 50% off and 85% right in sign). Trends between faces are barely tested. No measured case had a halogen, a precursor or a large ligand, or was on Mo or a compound.", "A random 75 early fragments were searched again, about three times as hard and from another seed. In rev-vdW-DF2 that found a state over 0.1 eV lower (3% of a mean formation energy) in 6 of them, by at most 0.8 eV. The larger ones among them had had about 50 to 65 starts on PET-MAD, where later ones have 112."], "first_starts_that_became_something_else_on_PET-MAD": {"cyclo[CCCHCHCH]*": 10, "cyclo[CCH(CHC)CH]*": 4, "[C][CH]1[C]2[CH][CH]21*": 1, "CHCCHCHC*": 1}, "formation_energy_eV": {"reaction": "5 CH4(g) → CCHCHCHC* + 8.5 H2(g)", "rev-vdW-DF2": 5.17, "r²SCAN+rVV10": 5.83, "optB88-vdW": 5.17, "RPBE": 6.81, "range": "1.64 eV, 29% of their mean size (0.66 eV without RPBE)", "signs": "agree"}, "in_rev-vdW-DF2": {"bonded": "C to 2 Mo and 2 Si; C to 1 Mo; C to 1 Mo and 2 Si", "bonds_to_the_slab_Å": {"C1–Si(s)": [1.84, 1.85], "C1–Mo(s)": [2.46, 2.48], "C6–Mo(s)": [2.35], "C8–Si(s)": [1.88, 1.89], "C8–Mo(s)": [2.27]}, "own_bonds_Å": {"C1–C2": 1.48, "C2–H3": 1.1, "C2–C4": 1.35, "C4–H5": 1.1, "C4–C6": 1.49, "C6–H7": 1.1, "C6–C8": 1.43}, "bader_charge_e": -3.32, "bader_charges_e": {"C1": -1.71, "C2": -0.01, "H3": 0.03, "C4": -0.02, "H5": 0.03, "C6": -0.14, "H7": 0.02, "C8": -1.51}, "work_function_eV": {"clean": 4.45, "with_it": 4.36}, "d_band_centre_of_the_bonded_atoms_when_clean_eV": -0.11, "largest_move_of_a_slab_atom_Å": 0.24, "wavenumbers_cm-1": "135 206 266 342 358 385 481 516 609 676 749 760 846 907 936 1056 1166 1204 1325 1340 1578 2950 3013 3035", "poses_and_their_eV_above_it_on_the_structures_mesh": [["C to 2 Mo and 2 Si; C to 1 Mo; C to 1 Mo and 2 Si", 0.0], ["C to 2 Mo and 2 Si; C to 1 Mo; C to 1 Mo and 2 Si", 0.12], ["C to 2 Mo and 2 Si; C to 1 Mo; C to 1 Mo and 2 Si", 0.14], ["C to 2 Mo and 2 Si; C to 1 Mo and 2 Si", 0.32], ["C to 2 Mo and 2 Si; C to 1 Mo; C to 1 Mo and 2 Si", 0.46]], "structure_Å": "C1 0.00 0.00 0.98; C2 0.04 0.37 2.42; H3 0.74 -0.16 3.07; C4 -0.71 1.37 2.92; H5 -0.65 1.58 4.00; C6 -1.68 2.18 2.13; H7 -2.68 2.23 2.59; C8 -1.36 3.24 1.24; Si(s) -1.01 -1.22 0.05; Si(s) 0.98 1.15 -0.09; Mo(s) 1.67 -1.49 -0.08; Mo(s) -1.69 1.43 -0.09; Si(s) 0.07 3.51 0.05; Si(s) -2.63 3.97 0.03"}, "run_times": ["a search for a fragment's poses with the learned potential PET-MAD (92 atoms): 660 s on 16 vCPUs (AMD EPYC).", "relaxations with a learned potential, and not DFT (92 atoms): 15 s on one shared H100.", "rev-vdW-DF2 relaxation of a slab, 6 runs (84 to 92 atoms): 23 to 180 s each on 16 vCPUs (AMD EPYC, Intel Xeon).", "rev-vdW-DF2 single point on a slab, with a search for lower electronic states, 3 runs (84 to 92 atoms): 23 to 334 s each on 16 vCPUs (AMD EPYC).", "r²SCAN+rVV10 single point on a slab, with a search for lower electronic states, 2 runs (84 to 92 atoms): 89 to 240 s each on 16 vCPUs (AMD EPYC).", "optB88-vdW single point on a slab, with a search for lower electronic states, 2 runs (84 to 92 atoms): 34 to 109 s each on 16 vCPUs (AMD EPYC, Intel Xeon).", "RPBE single point on a slab, with a search for lower electronic states, 2 runs (84 to 92 atoms): 37 to 81 s each on 16 vCPUs (AMD EPYC, Intel Xeon).", "rev-vdW-DF2 force constants of an adsorbate by finite differences in the DFT code, 2 runs (92 atoms): 434 to 939 s each on 16 vCPUs (AMD EPYC, Intel Xeon)."]}